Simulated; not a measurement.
{"formula": "BaCa4Te5", "space_group": "C2/m", "property": "Seebeck coefficient against doping and temperature", "of": {"carriers": "holes"}, "method": {"name": "Boltzmann equation at a constant relaxation time, on r²SCAN's bands with spin–orbit coupling and without rVV10", "program": "The DFT code and BoltzTraP2 26.3.1", "known_error": "In our only tests with gaps over 1 eV in r²SCAN, on three oxides and TiCoSb, whose gaps reach 2.2 eV, it fell short of all 14 measured coefficients, typically by a third. Our checks add no k-points between the lines that a note describes, so a value can occasionally be off by several times what they show, above all where many bands cross near an edge, as in a supercell."}, "notes": ["Each mass is that of one parabolic band with as many holes and the same conductivity or Seebeck coefficient.", "The values without an axis are for grains of all orientations side by side. In so low a symmetry the axes are the conductivity's principal ones, which are found anew at each doping and temperature.", "While one sign of carrier conducts, the coefficient depends on how the relaxation time changes with energy, and not on its length. The second set of values has scattering in proportion to the density of states, which in doped crystals missed measurements by more, nearly always falling short, and sometimes had the wrong sign.", "The highest power factor is sought among the dopings of 10¹⁷ to 10²¹ per cm³ that give the coefficient the carriers' own sign, and leave the Fermi level within 0.5 eV of the gap.", "Doping only moves the Fermi level in the static crystal's bands, which is crude at 10²¹ per cm³. Phonon drag and polarons are left out, and whether the crystal can be so doped or so heated isn't calculated.", "The remaining notes are on the crystal's structure and ground state.", "The gap in r²SCAN+rVV10 is typically 20 to 30% too narrow, by our tests.", "With spin–orbit coupling a gap in r²SCAN+rVV10 is usually too narrow, so it needn't be nearer the real one than the gap without."], "values": {"net_doping_per_cm3": [1e+18, 1e+19, 1e+20, 1e+21], "seebeck_coefficient_microvolt_per_K": {"300 K": [454, 261, 99, 25], "600 K": [549, 352, 169, 50], "900 K": [null, 407, 218, 73]}, "seebeck_coefficient_with_scattering_by_density_of_states_microvolt_per_K": {"300 K": [394, 206, 62, 3], "600 K": [null, 294, 117, 8], "900 K": [null, null, null, 18]}, "seebeck_coefficient_by_axis_microvolt_per_K": {"best conducting": {"300 K": [450, 258, 99, 25], "600 K": [547, 351, 168, 51], "900 K": [null, 406, 217, 78]}, "second": {"300 K": [455, 261, 99, 24], "600 K": [549, 352, 169, 53], "900 K": [null, 407, 217, null]}, "third": {"300 K": [458, 263, 99, 26], "600 K": [550, 353, 170, 45], "900 K": [null, 409, 220, 67]}}, "conductivity_over_relaxation_time_1e18_per_ohm_m_s": {"300 K": [0.054, 0.54, 5.0, 35], "600 K": [0.05, 0.5, 4.7, 34], "900 K": [null, 0.45, 4.4, 32]}, "conductivity_over_relaxation_time_by_axis_1e18_per_ohm_m_s": {"best conducting": {"300 K": [0.056, 0.55, 5.1, 35], "600 K": [0.051, 0.5, 4.8, 34], "900 K": [null, 0.46, 4.4, 32]}, "second": {"300 K": [0.054, 0.54, 5.1, 35], "600 K": [0.05, 0.5, 4.7, 34], "900 K": [null, 0.45, 4.4, 32]}, "third": {"300 K": [0.052, 0.52, 5.0, 35], "600 K": [0.049, 0.49, 4.7, 33], "900 K": [null, 0.45, 4.3, 31]}}, "undoped_seebeck_coefficient_microvolt_per_K": {"900 K": null}, "undoped_seebeck_coefficient_with_scattering_by_density_of_states_microvolt_per_K": {"900 K": null}, "undoped_seebeck_coefficient_by_axis_microvolt_per_K": {"best conducting": {"900 K": null}, "second": {"900 K": null}, "third": {"900 K": null}}, "undoped_conductivity_over_relaxation_time_1e18_per_ohm_m_s": {"900 K": null}, "undoped_conductivity_over_relaxation_time_by_axis_1e18_per_ohm_m_s": {"best conducting": {"900 K": null}, "second": {"900 K": null}, "third": {"900 K": null}}, "undoped_carriers_of_each_sign_per_cm3": {"900 K": 3300000000000000.0}, "fermi_level_below_the_valence_band_top_eV": {"300 K": [-0.07, 0.0, 0.1, 0.39], "600 K": [-0.2, -0.07, 0.07, 0.38], "900 K": [-0.35, -0.17, 0.03, 0.36]}, "conductivity_mass_in_electron_masses": {"300 K": [0.52, 0.53, 0.56, 0.8], "600 K": [0.57, 0.57, 0.6, 0.83], "900 K": [null, 0.62, 0.65, 0.88]}, "seebeck_mass_in_electron_masses": {"300 K": [0.74, 0.74, 0.77, 0.84], "600 K": [0.77, 0.77, 0.78, 0.84], "900 K": [null, 0.79, 0.8, 0.84]}, "highest_power_factor_over_relaxation_time_1e10_W_per_m_K2_s": {"300 K": 5.2, "600 K": 14, "900 K": null}, "doping_at_that_power_factor_per_cm3": {"300 K": 6e+19, "600 K": 2e+20, "900 K": null}, "seebeck_coefficient_at_that_power_factor_microvolt_per_K": {"300 K": 133, "600 K": 138, "900 K": null}, "gap_of_these_bands_eV": 1.6}, "structure": {"cell": {"a": 15.209, "b": 4.579, "c": 11.258, "beta": 119.51}, "sites": [["Ba", "2a", 0, 0, 0], ["Ca", "4i", 0.2017, 0, 0.7928], ["Ca", "4i", 0.4038, 0, 0.6006], ["Te", "2c", 0, 0, 0.5], ["Te", "4i", 0.2057, 0, 0.3143], ["Te", "4i", 0.3903, 0, 0.1091]], "relaxed_in": "r²SCAN+rVV10", "starting_structure": "a calculated one from the Alexandria database"}, "ground_state": {"method": "r²SCAN+rVV10", "program": "dft", "energy_above_hull_meV_per_atom": 26, "magnetic_order": "none"}, "notes_on_the_results": {"notes": ["The bands have a gap of 1.60 eV, against a gap of 1.87 eV without spin–orbit coupling.", "Within 0.3 eV of their top, the valence bands have maxima at Γ (one valley, shared by 2 bands).", "The sums count the calculated bands' states within 1.2 eV of the band edges, with BoltzTraP2's limit on the Fermi function's argument (fd._FD_XMAX) set to 60. For the second set, our script finds the mean squared velocity at each energy in bins of 0.005 meV, on up to eight randomly shifted k-meshes.", "BoltzTraP2 interpolated the bands from 3,756 k-points that symmetry leaves distinct, and misses further points near the edges by about 1 meV. The crystal's lattice planes lie up to 9.8 Å apart, so each k-point near a band edge was put on a line of 16 across the zone, at right angles to those planes. As a check, the sums were repeated with lines of half as many, and with a Fourier series that is smoother from one line to the next, each time with other random shifts. That changes the given tables of Seebeck coefficients and conductivities by 5% or less, with a coefficient's size taken as at least 86 μV/K and at most 500. Any that it changes by over 5%, or doesn't give, is null, as is an axis's coefficient wherever its conductivity is. So is any mass or power factor that rests on one, or itself changes by over 10%, or whose best doping isn't settled.", "The undoped values hang on the gap, and the coefficient above all on the assumption that electrons and holes have the same relaxation time. At 900 K they hold only for a perfect crystal, since a real one's defects can outnumber so few carriers. At 300 and 600 K so few carriers cross the gap that they aren't given."]}, "run_times": {"this_property": ["r²SCAN single point, 2 runs (10 atoms): 12 s (30 k-points) and 18 s (108 k-points) on 4 vCPUs (AMD EPYC).", "r²SCAN single point with band energies (10 atoms, 30 k-points, bands at 64 k-points): 11 s on 16 vCPUs (AMD EPYC).", "r²SCAN single point with band energies, 3 runs (10 atoms, 30 k-points): from 13 s (bands at 20 k-points) to 20 s (bands at 36 k-points) on 4 vCPUs (AMD EPYC), summing to 48 s.", "r²SCAN+SOC single point with band energies, 3 runs (10 atoms, 30 k-points): from 32 s (bands at 35 k-points) to 2.4 min (bands at 263 k-points) on 16 vCPUs (Intel Xeon), summing to 3.8 min.", "r²SCAN+SOC single point with band energies, 14 runs (10 atoms, 30 k-points): from 1.9 min to 9.9 min (both of those: bands at 237 k-points) on 16 vCPUs (Intel Xeon), summing to 53 min.", "BoltzTraP2, band interpolation and Boltzmann transport, 3 runs (10 atoms, 9 bands): from 24 s (1,892 irreducible k-points) to 1.7 min (3,756 irreducible k-points) on 4 vCPUs (AMD EPYC), summing to 3.4 min.", "BoltzTraP2, band interpolation and search for valleys (10 atoms, 9 bands, 443 irreducible k-points): 3 s on 4 vCPUs (Intel Xeon).", "Together these used 16 vCPU-hours."]}}